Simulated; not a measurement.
{"material": "amorphous Al₇₅Si₂₅ oxide", "family": "silicate glasses and oxynitrides", "design": {"base": "Al", "second": "Si", "second_percent": 25, "third": null, "third_percent": 0, "fourth": null, "fourth_percent": 0, "nitrogen": 0}, "nominal_atomic_percent": {"Al": 28.57, "O": 61.9, "Si": 9.52}, "method": "The learned potential PET-MAD-S 1.6 cooled 6 melts of about 98 atoms (starting temperature 3600 to 4400 K) at 78 to 96 K/ps, with its pressure corrected to DFT's, to 45% of their starting temperature, and then to 300 K in a few ps. r²SCAN+rVV10 then relaxed each glass's atoms and volume at 0 K. Springs kept the hot anions from pairing. So fast a quench leaves more disorder than a real glass has, and the composition may really crystallise or unmix. VASP then calculated the cells in r²SCAN+rVV10 at one k-point, without spin. A cell counts as relaxed if no force is over 0.15 eV/Å. A learned potential proposes how the ions follow a strain or a field, and directions in which it slides are pinned. That can leave one cell's modulus a fifth too high. The moduli are Voigt's averages, an upper bound. Neighbours are counted within 1.32 times the cation's usual distance to its three nearest anions, and their means are over the cations. The mean bond length averages each kind of bond's median. The formation energy is from the elements' crystals and molecules, whose runs had their own cutoff and k-meshes, with no correction. The electrons' responses are plain r²SCAN's. The spectrum is of independent electrons on a finer mesh, with the empty bands raised by HSE06's shift. Tauc's line is fitted where α is 30,000 to 200,000 per cm, and no gap is given where it ends well below the cells' lowest transitions. The index is at 633 nm, from ε∞ in a finite field, with that spectrum's dispersion.", "check_against_measurements": {"summary": "Against measurements on dense films and bulk glasses of oxides and oxynitrides, this method's mean error, and its root-mean-square error in a change, were: density 1% low and 5% (45 cases); Young's modulus 18% low and 21% (29 cases); index 1% high and 3% (34 cases); dielectric constant κ 3% low and 37% (76 cases); Tauc gap 13% low and 23% (31 cases, and 1 with no value). Over amorphous materials of all sorts, they were 1% high and 2% for 50 bond lengths, and 1% high and 13% for 53 coordination numbers. No formation energy or thermal conductivity was compared.", "properties": {"density": {"bar": "met", "least_change_taken_as_resolved": "12%"}, "Young's modulus": {"bar": "missed, with an error in a change of 21% (23% among films), against a bar of 11% and 64% for predicting no change", "least_change_taken_as_resolved": "26%"}, "refractive index": {"bar": "missed, with an error in a change of 4.1% among films, against a bar of 3.5% and 19% for predicting no change", "least_change_taken_as_resolved": "7%"}, "dielectric constant κ": {"bar": "missed, with an error in a change of 37% (45% among films), against a bar of 15% and 90% for predicting no change", "least_change_taken_as_resolved": "45%"}, "Tauc gap": {"bar": "missed, with an error in a change of 23%, against a bar of 9% and 39% for predicting no change", "least_change_taken_as_resolved": "26%"}, "mean bond length": {"bar": "missed, with an error in a change of 2.7% among films, against a bar of 2% and 22% for predicting no change", "least_change_taken_as_resolved": "4%"}, "mean coordination number": {"bar": "missed, with an error in a change of 13% (15% among films), against a bar of 10% and 69% for predicting no change", "least_change_taken_as_resolved": "17%"}}}, "density_g_per_cm3": {"mean": 3.009, "standard_error": 0.052, "cells": 6}, "youngs_modulus_gpa": {"mean": 140.572, "standard_error": 8.098, "cells": 6}, "refractive_index": {"mean": 1.643, "standard_error": 0.011, "cells": 4}, "static_dielectric_constant": {"mean": 7.873, "standard_error": 0.275, "cells": 4}, "tauc_gap_ev": {"mean": 5.826, "standard_error": 0.062, "cells": 4}, "mean_coordination": {"mean": 4.473, "standard_error": 0.04, "cells": 6}, "mean_bond_length_angstrom": {"mean": 1.774, "standard_error": 0.004, "cells": 6}, "formation_energy_ev_per_atom": {"mean": -3.127, "standard_error": 0.012, "cells": 6}, "reuss_lower_bound_on_youngs_modulus_gpa": 130.805, "neighbours": {"Al": {"O": {"number": 4.613, "median_distance_angstrom": 1.815}}, "O": {"Al": {"number": 2.129, "median_distance_angstrom": 1.815}, "Si": {"number": 0.624, "median_distance_angstrom": 1.635}}, "Si": {"O": {"number": 4.054, "median_distance_angstrom": 1.635}}}, "spectrum": {"note": "Near and below the gap it includes the defect states that so fast a quench leaves.", "photon_energy_ev": [4.8, 5.3, 5.8, 6.3, 6.8, 7.3, 7.8, 8.3, 8.8], "epsilon_2": [0.0, 0.002, 0.009, 0.052, 0.117, 0.292, 0.444, 0.608, 0.824]}, "notes_on_the_results": {"remarks": ["HSE06's highest filled and lowest empty levels at Γ, which may be a defect's, lie 5.18, 5.45, 5.89, 5.71 eV apart in the cells. It puts the six levels on each side of the gap 1.16 eV further apart, on average, than r²SCAN does.", "Tauc's line is fitted to the cells' mean r²SCAN spectrum of independent electrons, raised by that much, where α is 30,000 to 200,000 cm⁻¹. α first reaches 10,000 cm⁻¹ at 6.40 eV and 100,000 cm⁻¹ at 7.90 eV.", "The cells' own indices are 1.673, 1.622, 1.631, 1.645, and those cells' mean density is 3.038 g/cm³."]}, "run_times": ["melt and quench on the learned potential PET-MAD-S 1.6 (with VASP's single points, to correct its pressure), 6 runs (97 to 100 atoms): 5,612 to 6,192 s each on 4 vCPUs (AMD EPYC).", "r²SCAN+rVV10 relaxation in VASP, 6 runs (97 to 100 atoms): 151 to 378 s each on 16 vCPUs (AMD EPYC, Intel Xeon).", "r²SCAN response to a field in VASP, 4 runs (97 to 100 atoms): 363 to 1,011 s each on 16 vCPUs (AMD EPYC, Intel Xeon).", "r²SCAN+rVV10 force constants in VASP, 4 runs (97 to 100 atoms): 309 to 678 s each on 16 vCPUs (AMD EPYC, Intel Xeon).", "r²SCAN+rVV10 elastic constants in VASP, 6 runs (97 to 100 atoms): 539 to 882 s each on 16 vCPUs (AMD EPYC, Intel Xeon).", "HSE06 levels in VASP, 4 runs (97 to 100 atoms): 87 to 207 s each on 16 vCPUs (AMD EPYC).", "r²SCAN optical spectrum in VASP, 4 runs (97 to 100 atoms): 285 to 502 s each on 16 vCPUs (AMD EPYC, Intel Xeon)."]}